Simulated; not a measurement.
{"formula": "AsP3", "space_group": "Pm", "property": "orbital make-up of the electronic states", "method": {"name": "r²SCAN+rVV10, with Löwdin's projections of the states", "program": "our DFT code", "known_error": "In our tests on 61 crystals, our DFT code and VASP agreed within 0.05 eV on a centre and 1 point on a share nine times in ten, but another choice of orbitals often changes a share by 10 to 60% of itself, and typically moves a centre by 0.1 eV, or by 0.3 for an early metal's d and 0.7 for a metal's p."}, "notes": ["Our DFT code projects the states on free atoms' orbitals, made orthogonal by Löwdin's method, and our own script averages over energy, so counts and shares are approximate.", "A shell's centre is the mean energy of the middle 80% of its filled states, over all its element's atoms, and its marks are the means around their 10% and 90% points. Its count includes its share of the bonds, so a formally empty shell has one too.", "Energies are from the valence-band top, and states are counted down to −17 eV. A shell may have gaps between its marks, so its centre is a mean and needn't be a level. Weight in a distant band can pull a mark far out, and the centre too.", "The shares of the highest filled and the lowest empty state are means over any states that are degenerate with them. Those within 0.3 eV can differ, since a flatter band nearby can outweigh that state.", "The rest of the states lies in shells that aren't named, such as most elements' outer s, or in no orbital, as between the atoms."], "caution": "The crystal's structure or ground state is in some doubt; see the notes after the results.", "values": {"filled_shells": {"As 4s": {"electrons_per_atom": 1.7, "centre_eV": -10.71, "lower_mark_eV": -14.6, "upper_mark_eV": -3.4}, "As 4p": {"electrons_per_atom": 3.1, "centre_eV": -4.09, "lower_mark_eV": -10.2, "upper_mark_eV": -1.2}, "P 3p": {"electrons_per_atom": 3.3, "centre_eV": -4.19, "lower_mark_eV": -10.5, "upper_mark_eV": -1.2}}, "shares_within_0.3_eV_of_the_valence_band_top_percent": {"P 3p": 69, "As 4p": 19, "As 4s": 2, "the rest": 10}, "shares_within_0.3_eV_of_the_conduction_band_bottom_percent": {"P 3p": 57, "As 4p": 17, "As 4s": 2, "the rest": 24}, "shares_of_the_highest_filled_state_percent": {"P 3p": 70, "As 4p": 20, "As 4s": 2, "the rest": 8}, "shares_of_the_lowest_empty_state_percent": {"P 3p": 55, "As 4p": 16, "As 4s": 2, "the rest": 26}}, "structure": {"cell": {"a": 4.569, "b": 3.377, "c": 5.617, "beta": 102.8}, "sites": [["As", "1a", 0, 0, 0], ["P", "1a", 0.286, 0, 0.4107], ["P", "1b", 0.6062, 0.5, 0.4066], ["P", "1b", 0.6556, 0.5, 0.0192]], "relaxed_in": "r²SCAN+rVV10", "starting_structure": "a calculated one from the Alexandria database"}, "ground_state": {"method": "r²SCAN+rVV10", "program": "our DFT code", "energy_above_hull_meV_per_atom": 38, "magnetic_order": "none"}, "notes_on_the_results": {"notes": ["The remaining notes are on the crystal's structure and ground state.", "In r²SCAN+rVV10, a gap as narrow as this crystal's is often half the real one, or less."]}, "run_times": {"this_property": ["Our DFT code, r²SCAN+rVV10 single point with density of states (4 atoms, 378 k-points, 2,080-point k-mesh for the density of states): 13 s on 16 vCPUs (AMD EPYC)."]}}